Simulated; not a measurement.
{"formula": "Bi2SiO5", "space_group": "Cmc2_1", "property": "Raman spectrum", "method": {"name": "harmonic modes at Γ, from force constants, Born charges and Raman tensors by perturbation theory in r²SCAN, with Placzek's formula for a powder's areas at 532 nm and 300 K, off resonance", "program": "The DFT code, with our own scripts for the modes, their symmetries and their areas", "known_error": "In our tests on 40 insulators, half of 110 measured Raman lines were met within 1.4%, and nine in ten within 7%; the line of largest area was the one that is measured strongest in 8 of 10 crystals (whose spectra we took from memory), and no efficiency was set against a measured one."}, "notes": ["Strongest means of largest area. Widths aren't calculated, and a narrow line may stand taller.", "Only a few kinds of bond are examined in naming a mode's motion, so it may also stretch others.", "The vibrations are calculated without spin–orbit coupling, which can shift them with such heavy atoms.", "The remaining notes are on the crystal's structure and ground state.", "With spin–orbit coupling a gap in r²SCAN is usually too narrow, so it needn't be nearer the real one than the gap without."], "structure": {"cell": {"a": 15.236, "b": 5.49, "c": 5.34}, "sites": [["Bi", "8b", 0.1654, 0.2186, 0], ["Si", "4a", 0, 0.3223, 0.4382], ["O", "4a", 0, 0.4777, 0.7036], ["O", "8b", 0.0909, 0.1741, 0.4179], ["O", "8b", 0.2512, 0.4864, 0.2248]], "relaxed_in": "r²SCAN", "starting_structure": "a calculated one from the Materials Project"}, "values": {"lines_allowed_by_symmetry": 45, "strongest_line_cm-1": 99, "strongest_line_percent_of_area": 22, "strongest_line_efficiency_1e-9_per_cm_per_sr": 180, "total_efficiency_1e-9_per_cm_per_sr": 820, "lines": [{"frequency_cm-1": 55, "symmetry": "A2", "area_percent_of_strongest": "<1", "kinetic_energy_and_motion": "Bi 96%"}, {"frequency_cm-1": 59, "symmetry": "B2", "area_percent_of_strongest": 47, "kinetic_energy_and_motion": "Bi 78%"}, {"frequency_cm-1": 72, "symmetry": "B1", "area_percent_of_strongest": 9, "kinetic_energy_and_motion": "Bi 97%"}, {"frequency_cm-1": 79, "symmetry": "A1", "area_percent_of_strongest": 23, "kinetic_energy_and_motion": "Bi 43%, O 37%, Si 21%"}, {"frequency_cm-1": 90, "symmetry": "A2", "area_percent_of_strongest": 2, "kinetic_energy_and_motion": "Bi 97%"}, {"frequency_cm-1": 99, "symmetry": "A1", "area_percent_of_strongest": 100, "kinetic_energy_and_motion": "Bi 61%, O 31%"}, {"frequency_cm-1": 112, "symmetry": "A2", "area_percent_of_strongest": 1, "kinetic_energy_and_motion": "Bi 97%"}, {"frequency_cm-1": 120, "symmetry": "B1", "area_percent_of_strongest": 7, "kinetic_energy_and_motion": "O 76%"}, {"frequency_cm-1": 126, "symmetry": "A1", "area_percent_of_strongest": 18, "kinetic_energy_and_motion": "O 83%, Bi 15%"}, {"frequency_cm-1": 128, "symmetry": "A2", "area_percent_of_strongest": "<1", "kinetic_energy_and_motion": "O 88%"}, {"frequency_cm-1": 139, "symmetry": "B2", "area_percent_of_strongest": 5, "kinetic_energy_and_motion": "O 44%, Bi 35%, Si 21%"}, {"frequency_cm-1": 148, "symmetry": "A1", "area_percent_of_strongest": 38, "kinetic_energy_and_motion": "Bi 69%, O 30%"}, {"frequency_cm-1": 151, "symmetry": "B1", "area_percent_of_strongest": 6, "kinetic_energy_and_motion": "O 53%, Bi 44%"}, {"frequency_cm-1": 165, "symmetry": "B2", "area_percent_of_strongest": 5, "kinetic_energy_and_motion": "Bi 97%"}, {"frequency_cm-1": 177, "symmetry": "B1", "area_percent_of_strongest": 2, "kinetic_energy_and_motion": "Bi 55%, O 35%"}, {"frequency_cm-1": 181, "symmetry": "A2", "area_percent_of_strongest": "<1", "kinetic_energy_and_motion": "O 95%"}, {"frequency_cm-1": 218, "symmetry": "A1", "area_percent_of_strongest": 49, "kinetic_energy_and_motion": "O 73%, Bi 26%"}, {"frequency_cm-1": 264, "symmetry": "B1", "area_percent_of_strongest": 3, "kinetic_energy_and_motion": "O 96%"}, {"frequency_cm-1": 275, "symmetry": "B1", "area_percent_of_strongest": 4, "kinetic_energy_and_motion": "O 99%"}, {"frequency_cm-1": 276, "symmetry": "B2", "area_percent_of_strongest": 5, "kinetic_energy_and_motion": "O 92%"}, {"frequency_cm-1": 289, "symmetry": "A1", "area_percent_of_strongest": 14, "kinetic_energy_and_motion": "O 90%"}, {"frequency_cm-1": 296, "symmetry": "B2", "area_percent_of_strongest": 7, "kinetic_energy_and_motion": "O 93%"}, {"frequency_cm-1": 317, "symmetry": "A2", "area_percent_of_strongest": "<1", "kinetic_energy_and_motion": "O 99%"}, {"frequency_cm-1": 349, "symmetry": "A1", "area_percent_of_strongest": 2, "kinetic_energy_and_motion": "O 89%"}, {"frequency_cm-1": 350, "symmetry": "B2", "area_percent_of_strongest": "<1", "kinetic_energy_and_motion": "O 97%"}, {"frequency_cm-1": 380, "symmetry": "A2", "area_percent_of_strongest": "<1", "kinetic_energy_and_motion": "O 99%"}, {"frequency_cm-1": 381, "symmetry": "A1", "area_percent_of_strongest": 50, "kinetic_energy_and_motion": "O 96%"}, {"frequency_cm-1": 410, "symmetry": "A2", "area_percent_of_strongest": "<1", "kinetic_energy_and_motion": "O 58%, Si 42%"}, {"frequency_cm-1": 433, "symmetry": "B2", "area_percent_of_strongest": 8, "kinetic_energy_and_motion": "O 97%"}, {"frequency_cm-1": 438, "symmetry": "B2", "area_percent_of_strongest": 1, "kinetic_energy_and_motion": "O 70%, Si 30%"}, {"frequency_cm-1": 441, "symmetry": "A1", "area_percent_of_strongest": "<1", "kinetic_energy_and_motion": "O 62%, Si 38%"}, {"frequency_cm-1": 442, "symmetry": "B1", "area_percent_of_strongest": "<1", "kinetic_energy_and_motion": "O 89%"}, {"frequency_cm-1": 479, "symmetry": "A2", "area_percent_of_strongest": "<1", "kinetic_energy_and_motion": "O 100%"}, {"frequency_cm-1": 484, "symmetry": "B1", "area_percent_of_strongest": "<1", "kinetic_energy_and_motion": "O 83%, Si 17%"}, {"frequency_cm-1": 538, "symmetry": "B1", "area_percent_of_strongest": "<1", "kinetic_energy_and_motion": "O 96%"}, {"frequency_cm-1": 540, "symmetry": "A1", "area_percent_of_strongest": 5, "kinetic_energy_and_motion": "Si 60%, O 39%"}, {"frequency_cm-1": 567, "symmetry": "B2", "area_percent_of_strongest": "<1", "kinetic_energy_and_motion": "O 97%"}, {"frequency_cm-1": 572, "symmetry": "A2", "area_percent_of_strongest": "<1", "kinetic_energy_and_motion": "O 98%"}, {"frequency_cm-1": 676, "symmetry": "B2", "area_percent_of_strongest": "<1", "kinetic_energy_and_motion": "Si 91%"}, {"frequency_cm-1": 858, "symmetry": "B2", "area_percent_of_strongest": "<1", "kinetic_energy_and_motion": "O 78%, Si 22%; stretches Si–O"}, {"frequency_cm-1": 929, "symmetry": "A1", "area_percent_of_strongest": 18, "kinetic_energy_and_motion": "O 76%, Si 24%; stretches Si–O"}, {"frequency_cm-1": 948, "symmetry": "A1", "area_percent_of_strongest": 4, "kinetic_energy_and_motion": "O 77%, Si 23%; stretches Si–O"}, {"frequency_cm-1": 963, "symmetry": "A2", "area_percent_of_strongest": 12, "kinetic_energy_and_motion": "O 54%, Si 46%; stretches Si–O"}, {"frequency_cm-1": 987, "symmetry": "B1", "area_percent_of_strongest": "<1", "kinetic_energy_and_motion": "O 54%, Si 46%; stretches Si–O"}, {"frequency_cm-1": 1031, "symmetry": "B2", "area_percent_of_strongest": "<1", "kinetic_energy_and_motion": "O 91%; stretches Si–O"}], "optical_modes_by_where_symmetry_allows_them": {"Raman": "11A2", "Raman and infrared": "12A1 + 10B1 + 12B2"}, "mean_electronic_permittivity": 4.55}, "ground_state": {"method": "r²SCAN", "program": "dft", "energy_above_hull_meV_per_atom": 11, "magnetic_order": "none"}, "notes_on_the_results": {"notes": ["In the vibration at 99 cm⁻¹, with the largest move of an atom taken as 0.1 Å, the first-order changes of length include −0.03 to +0.03 Å for Bi–O (2.16 to 2.55 Å long, and changing most at 2.55).", "Polar modes are given at their transverse frequencies, with only the Raman area that is scattered within about 15 cm⁻¹ of those. Their longitudinal and oblique waves scatter at other frequencies, up to 1075 cm⁻¹, and are left out of the lines, the total and the shares.", "A separate calculation of its harmonic spectrum, by frozen waves, found no imaginary mode at its own wavevectors.", "The remaining notes are on the crystal's structure and ground state.", "Without spin–orbit coupling, a wide gap in r²SCAN of an oxide of Bi is typically within about 10% of the measured edge of absorption."]}, "run_times": {"this_property": ["r²SCAN DFPT Γ-point phonons, permittivity and Born charges with their ground state (16 atoms, 36 k-points, further k-points of its own for the field's response): 72 s on 4 vCPUs (AMD EPYC 9R05).", "r²SCAN DFPT Γ-point phonons with their ground state (16 atoms, 200 k-points): 54 s on 16 vCPUs (AMD EPYC).", "r²SCAN DFPT Raman tensors and χ⁽²⁾ with their ground state (16 atoms, 3×3×3 k-mesh, 5×5×5 k-mesh for the density and further k-points of its own for the field's response): 72 s on 16 vCPUs (AMD EPYC).", "Together these used 38 vCPU-minutes."]}}